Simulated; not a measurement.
{"formula": "Tl3Cr2HfS6", "space_group": "C2/m", "property": "electric field gradients and quadrupole couplings", "method": {"name": "r²SCAN", "program": "dft", "known_error": "In our tests on 74 crystals, none a known magnet or with a U, 83 quadrupole couplings lay typically 10% from the measured ones, but small ones can be far off, and in four salts with nearly degenerate d orbitals Fe's Mössbauer splittings were mostly 1.6 to 3 times too large."}, "notes": ["The gradients are for atoms at rest. Vzz is the tensor's principal value of largest size. A coupling is the size of eQVzz/h, for the isotope's tabulated quadrupole moment Q (Stone, IAEA, INDC(NDS)-0833, 2021). A site's number counts its element's sites in the structure's order.", "Spin–orbit coupling is left out, which can move the gradients at and beside Tl and Hf. In our tests it moved some heavy elements' by next to nothing, and Bi's in Bi₂Se₃ by over half.", "We haven't compared a gradient at Tl1 and Tl2 with measurement, so the known error doesn't cover it.", "The gradients are those of the magnetic state, whose order, uneven filling of the orbitals or slight distortion can give a site a gradient or an asymmetry that the structure's symmetry forbids. Where it makes a site's atoms differ, the largest is given. An NQR line leaves out the hyperfine field of that order, which would split it.", "The remaining notes are on the crystal's structure and ground state.", "A non-collinear magnetic order, of which none was calculated, may be lower.", "Without a U, r²SCAN can turn an insulating sulfide or selenide with moments into a metal, as r²SCAN did GaV₄S₈ in our tests, though most such metals had no gap in HSE06 either.", "r²SCAN can give a metal moments that are too large, or that the real one lacks, and can choose the wrong order."], "caution": "The crystal's structure or ground state is in some doubt; see the notes after the results.", "structure": {"cell": {"a": 6.157, "b": 10.679, "c": 8.324, "beta": 105.32}, "sites": [["Tl", "2a", 0, 0, 0], ["Tl", "4g", 0, 0.3329, 0], ["Cr", "4h", 0, 0.1665, 0.5], ["Hf", "2d", 0, 0.5, 0.5], ["S", "4i", 0.2142, 0, 0.6707], ["S", "8j", 0.2342, 0.3267, 0.6708]], "relaxed_in": "r²SCAN", "starting_structure": "a calculated one from the Alexandria database"}, "values": {"sites": {"Tl1": {"Vzz_1e21_V_per_m2": 8.92, "asymmetry": 0.11}, "Tl2": {"Vzz_1e21_V_per_m2": 8.59, "asymmetry": 0.6}, "Cr": {"Vzz_1e21_V_per_m2": -0.34, "asymmetry": 0.45, "isotope": "53Cr", "quadrupole_coupling_size_MHz": 1.22, "highest_NQR_line_MHz": 0.631}, "Hf": {"Vzz_1e21_V_per_m2": 3.9, "asymmetry": 0.11, "isotope": "177Hf", "quadrupole_coupling_size_MHz": 318, "highest_NQR_line_MHz": 68.0}, "S1": {"Vzz_1e21_V_per_m2": -4.05, "asymmetry": 0.14, "Vzz_axis": "towards a neighbouring Hf", "isotope": "33S", "quadrupole_coupling_size_MHz": 6.8, "highest_NQR_line_MHz": 3.41}, "S2": {"Vzz_1e21_V_per_m2": -3.92, "asymmetry": 0.09, "Vzz_axis": "towards a neighbouring Hf", "isotope": "33S", "quadrupole_coupling_size_MHz": 6.57, "highest_NQR_line_MHz": 3.29}}}, "ground_state": {"method": "r²SCAN", "program": "dft", "energy_above_hull_meV_per_atom": 12, "magnetic_order": "ferromagnetic", "kind_of_order_is_decided_in_this_method": false}, "notes_on_the_results": {"notes": ["By Löwdin's projections, S1's p orbital along the axis of Vzz holds 1.62 electrons, and the two across it 1.54 each on average; S2's p orbital along the axis of Vzz holds 1.62 electrons, and the two across it 1.54 each on average. These counts move charge from anions to cations, so they compare only between sites with like neighbours, and to about 0.03 electron. In our tests an imbalance of under 0.2 electron followed the gradient poorly.", "At Tl1, Tl2, Cr and Hf, a coarser mesh of k-points may change the gradient by up to a quarter, or by 0.04 × 10²¹ V/m² where it is small.", "The remaining notes are on the crystal's structure and ground state.", "The magnetic order is undecided, since the lowest states are too close to rank with confidence."]}, "run_times": {"this_property": ["r²SCAN single point with electric field gradients, 2 runs (12 atoms, spin-polarised): 54 s (384 k-points) and 96 s (756 k-points) on 16 vCPUs (Intel Xeon).", "r²SCAN single point (12 atoms, 384 k-points, spin-polarised): 76 s on 16 vCPUs (Intel Xeon).", "Together these used 60 vCPU-minutes."]}}